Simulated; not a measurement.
{"formula": "ThZn4", "space_group": "I4/mmm", "property": "Bader charges", "method": {"name": "r²SCAN, with Bader's analysis of the density", "program": "our DFT code", "known_error": "In our tests on over 100 crystals, our DFT code's and VASP's mean charges of an element differed by 0.01 e in the median, and by about 0.3 e at most, in perchlorates, where our DFT code's match a calculation with all the electrons."}, "notes": ["Sites are numbered by element in the order of the structure's list, and are given only where an element's atoms differ by 0.05 e or more.", "A Bader charge is not an oxidation state: in a salt it's usually smaller, and in an alloy it also counts how the atoms share the space.", "Our own script averages the atoms' charges, and gives any maximum of the density on a bond between two like atoms of a non-metal or metalloid to those atoms.", "Electrons between the atoms, as in an electride, count as an atom's unless the density has a maximum there.", "The values leave out spin–orbit coupling."], "structure": {"cell": {"a": 4.255, "c": 10.206}, "sites": [["Th", "2a", 0, 0, 0], ["Zn", "4d", 0, 0.5, 0.25], ["Zn", "4e", 0, 0, 0.3813]], "relaxed_in": "r²SCAN", "starting_structure": "a measured one from the Crystallography Open Database"}, "values": {"mean_charges_e": {"Th": 1.71, "Zn": -0.43}, "charges_of_unlike_sites_e": {"Zn1": -0.34, "Zn2": -0.52}, "mean_basin_volumes_Å3": {"Th": 24.1, "Zn": 17.1}}, "ground_state": {"method": "r²SCAN", "program": "our DFT code", "energy_above_hull_meV_per_atom": 0, "magnetic_order": "none"}, "run_times": {"this_property": ["Our DFT code, r²SCAN single point with Bader charges (5 atoms, 972 k-points): 7 s on 4 vCPUs (AMD EPYC)."]}}